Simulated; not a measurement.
{"formula": "CuScOTe", "space_group": "P4/nmm", "property": "elastic stiffness", "method": {"name": "r²SCAN, from the stresses under strains of about 1% with the atoms relaxed, at 0 K", "program": "dft", "known_error": "In our tests of r²SCAN on semiconductors and insulators without moments, the bulk modulus was typically 6% from the measured one (167 crystals), and the shear modulus 4%, mostly too high (57)."}, "notes": ["The constants are the independent ones, in Voigt's notation, with x along a and y in the plane of a and b.", "The first three moduli are a polycrystal's, as Hill's means of Reuss's and Voigt's bounds, and they give the sound speeds and the Debye temperature. The hydrostatic bulk modulus is a single crystal's, in the limit of zero pressure. The minimum conductivity is Cahill's estimate of what vibrations alone would carry in the same solid fully disordered, at high temperature, and isn't the crystal's.", "An elastically stable crystal can still have unstable vibrations.", "The values leave out spin–orbit coupling.", "The remaining notes are on the crystal's structure and ground state.", "r²SCAN puts Cu's and Ag's filled d levels too high, so such a compound's gap is typically 0.6 to 1.1 eV too narrow, and can close."], "values": {"bulk_modulus_GPa": 89.3, "shear_modulus_GPa": 35.4, "young_modulus_GPa": 93.7, "poisson_ratio": 0.33, "elastically_stable": true, "elastic_constants_GPa": {"C11": 183, "C12": 50.0, "C13": 50.9, "C33": 140, "C44": 19.0, "C66": 43.7}, "density_g_per_cm3": 6.22, "hydrostatic_bulk_modulus_GPa": 88.6, "bulk_modulus_bounds_GPa": [88.6, 89.9], "shear_modulus_bounds_GPa": [30.8, 39.9], "universal_anisotropy_index": 1.5, "bulk_over_shear_modulus": 2.52, "young_moduli_along_x_y_z_GPa": [158, 158, 118], "linear_compressibilities_along_x_y_z_per_TPa": [3.25, 3.25, 4.79], "longitudinal_sound_speed_km_per_s": 4.68, "transverse_sound_speed_km_per_s": 2.38, "mean_sound_speed_km_per_s": 2.67, "debye_temperature_K": 310, "minimum_lattice_thermal_conductivity_W_per_m_K": 0.8}, "structure": {"origin_choice": 2, "cell": {"a": 3.794, "c": 9.343}, "sites": [["Cu", "2a", 0.75, 0.25, 0], ["Sc", "2c", 0.25, 0.25, 0.3984], ["O", "2b", 0.75, 0.25, 0.5], ["Te", "2c", 0.25, 0.25, 0.802]], "relaxed_in": "r²SCAN", "starting_structure": "a calculated one from the Open Quantum Materials Database"}, "ground_state": {"method": "r²SCAN", "program": "dft", "energy_above_hull_meV_per_atom": 100, "magnetic_order": "none"}, "run_times": {"this_property": ["r²SCAN relaxation in a fixed cell for the elastic constants, 4 runs (8 atoms, 384 k-points): from 9 s to 17 s (both of those: 3 steps) on 16 vCPUs, summing to 56 s.", "r²SCAN relaxation in a fixed cell for the elastic constants (8 atoms, 384 k-points, 2 steps): 15 s on 4 vCPUs (AMD EPYC).", "Together these used 16 vCPU-minutes."]}}